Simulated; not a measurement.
{"formula": "AsPO4", "space_group": "P2_1/m", "property": "lattice thermal conductivity", "of": {"temperature_K": 300}, "method": {"name": "harmonic phonons by finite displacements in r²SCAN+rVV10", "program": "Our DFT code for the forces and phonopy 4.13 for the interpolation, with our own scripts for the force constants and sums", "known_error": "In our tests of r²SCAN, 11 of 136 crystals with a measured structure had an imaginary mode, and in 7 crystals whose lowest mode was at 20i to 73i cm⁻¹, VASP's lay within 9 cm⁻¹ of it."}, "notes": ["The remaining notes are on the crystal's structure and ground state.", "The gap in r²SCAN+rVV10 is typically 20 to 30% too narrow, by our tests."], "caution": "Some of these results are doubtful; see the notes after them.", "structure": {"cell": {"a": 4.553, "b": 6.55, "c": 5.065, "beta": 92.39}, "sites": [["As", "2e", 0.2092, 0.25, 0.2105], ["P", "2e", 0.717, 0.25, 0.6139], ["O", "2e", 0.3774, 0.25, 0.5465], ["O", "2e", 0.8421, 0.25, 0.3291], ["O", "4f", 0.1958, 0.5627, 0.2279]], "relaxed_in": "r²SCAN+rVV10", "starting_structure": "a calculated one from the Open Quantum Materials Database"}, "values": {"conductivity_W_per_m_K": null}, "ground_state": {"method": "r²SCAN+rVV10", "program": "our DFT code", "energy_above_hull_meV_per_atom": 23, "magnetic_order": "none"}, "notes_on_the_results": {"notes": ["No conductivity was calculated, since the Boltzmann equation needs every phonon to be real.", "There are imaginary modes at 4 of the 8 wavevectors that were calculated. The lowest calculated mode is 72i cm⁻¹ at Γ. It has 49% of its kinetic energy on As and 45% on O, and moves the atoms mostly along b. O moves furthest. So the crystal would distort at 0 K, unless zero-point motion prevents it. Heat can make such a structure stable, which harmonic phonons can't show.", "The remaining notes are on the crystal's structure and ground state.", "The crystal lies 23 meV per atom above another structure of this formula, a measured one (COD 9009805) in space group Pnma."]}, "run_times": {"this_property": ["Our DFT code, r²SCAN+rVV10 single point, 23 runs (12 atoms, 64 k-points): 15 to 20 s each on 4 vCPUs (Intel Xeon), summing to 6.8 min.", "Our DFT code, r²SCAN+rVV10 single point, 69 runs (24 atoms, 32 k-points): 4 to 20 s each on 16 vCPUs, summing to 10 min.", "Our DFT code, r²SCAN DFPT permittivity and Born charges with their ground state (12 atoms, 60 k-points, further k-points of its own for the field's response): 21 s on 16 vCPUs (AMD EPYC).", "phonopy, phonon spectrum and thermal properties from given force constants (12 atoms): 3 s on 4 vCPUs (AMD EPYC).", "phonopy, phonon density of states from given force constants (12 atoms): 2 s on 4 vCPUs (AMD EPYC).", "Together these used 3.3 vCPU-hours."]}}